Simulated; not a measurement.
{"material": "amorphous Sb₁₀Se₉₀", "family": "infrared chalcogenide glasses", "design": {"base": "Se", "second": "Sb", "second_percent": 10, "third": null, "third_percent": 0, "fourth": null, "fourth_percent": 0}, "nominal_atomic_percent": {"Sb": 10.0, "Se": 90.0}, "method": "A learned potential (a NEP) made 4 melts of about 100 atoms at 1400 K. The DFT code then cooled them on r²SCAN+rVV10's own forces, from 1200 to 300 K at 14 K/ps under 0.3 GPa, at Γ, with large-core PAW datasets, a cutoff of 300 eV, a smearing of 0.15 eV, steps of 10 fs and a loose convergence of the electrons. It then relaxed the atoms and the volume at 0 K, with its usual datasets. The load was chosen to bring six trial glasses near their measured densities when a learned potential cooled them. So fast a quench leaves more disorder than a real glass has, and the composition may really crystallise or unmix. The DFT code calculated the cells in r²SCAN+rVV10 at Γ, without spin. A cell counts as relaxed if no force is over 0.15 eV/Å. A learned potential proposes how the ions follow a strain or a field, and directions in which it slides are pinned. That can leave one cell's modulus a fifth too high. The moduli are Voigt's averages, an upper bound. Neighbours are counted within 0.4 Å of the sum of their covalent radii but not across four-membered rings, and their means are over the atoms. The mean bond length averages each kind of bond's median. The formation energy is from the elements' crystals, in the same build and at the same cutoff but on their own k-meshes, with no correction. The electrons' responses are plain r²SCAN's. ε∞ and the Born charges are by perturbation theory, on a shifted 2×2×2 mesh. The spectrum is the DFT code's, of independent electrons on a 2×2×2 mesh, with the empty bands raised by HSE06's shift. Tauc's line is fitted where α is 100,000 to 400,000 per cm. The index is at 1550 nm, from that spectrum alone. The index leaves out the defects' absorption, below the Tauc gap or under 0.25 eV in r²SCAN. From that cut up to the foot of the range of Tauc's fit, or to 0.2 eV above the cut if that is higher, ε₂ is capped by a curve of Tauc's form, (1 − cut/E)², which is scaled to meet the spectrum there, so that ε₂ falls to zero with no step. That shape is a choice. The index's standard error holds the cut and the cap still. A nearly gapless cell's index can be a fifth from the others'. In plain r²SCAN the mean gap of the cells is 1.30 eV at Γ, but 1.17 eV on the spectrum's mesh, so a gap at Γ can overstate a cell's band gap.", "check_against_measurements": "None of these values has been checked against measurements.", "density_g_per_cm3": {"mean": 4.426, "standard_error": 0.02, "cells": 4}, "youngs_modulus_gpa": null, "refractive_index": {"mean": 2.724, "standard_error": 0.026, "cells": 4}, "static_dielectric_constant": {"mean": 9.746, "standard_error": 0.201, "cells": 4}, "tauc_gap_ev": {"mean": 1.482, "standard_error": 0.057, "cells": 4}, "mean_coordination": {"mean": 2.11, "standard_error": 0.006, "cells": 4}, "mean_bond_length_angstrom": {"mean": 2.43, "standard_error": 0.002, "cells": 4}, "formation_energy_ev_per_atom": {"mean": 0.023, "standard_error": 0.005, "cells": 4}, "reuss_lower_bound_on_youngs_modulus_gpa": null, "neighbours": {"Sb": {"Se": {"number": 3.05, "median_distance_angstrom": 2.615}}, "Se": {"Sb": {"number": 0.339, "median_distance_angstrom": 2.615}, "Se": {"number": 1.667, "median_distance_angstrom": 2.355}}}, "spectrum": {"note": "Near and below the gap it includes the defect states that so fast a quench leaves. There one cell's transition can dominate, and so coarse a mesh can exaggerate it.", "photon_energy_ev": [0.5, 1.0, 1.5, 2.0, 2.5, 3.0, 3.5, 4.0, 4.5], "epsilon_2": [0.0, 0.0, 0.13, 1.483, 5.043, 7.409, 8.669, 8.999, 8.565]}, "each_cells_hse06_gap_between_levels_at_gamma_ev": [1.645, 1.952, 1.861, 1.786], "hse06_shift_of_the_spectrum_ev": 0.552, "each_cells_refractive_index": [2.726, 2.651, 2.749, 2.769], "notes_on_the_results": {"why_null": "Values of youngs_modulus_gpa and reuss_lower_bound_on_youngs_modulus_gpa that aren't known to be sound are left out.", "remarks": ["HSE06's highest filled and lowest empty levels at Γ may be a defect's.", "HSE06's shift is how much further apart it puts the six levels on each side of the gap, on average, than r²SCAN does.", "Tauc's line is fitted to the cells' mean r²SCAN spectrum of independent electrons, raised by HSE06's shift, where α is 100,000 to 400,000 cm⁻¹.", "The cells that have a spectrum have a mean density of 4.426 g/cm³.", "The index depends on the place and the shape of its cut. With a linear ramp from 0.2 eV below the cut to 0.2 eV above it, in place of the cap, it would be 2.726."]}, "run_times": ["melt and quench on a learned NEP in LAMMPS, and an anneal on PET-MAD-S 1.6, of which only 4 hot melts are used here, 6 runs (100 atoms): 789 to 1,122 s each on 4 vCPUs (AMD EPYC).", "r²SCAN+rVV10 dynamics in the DFT code, for one of a quench's four stages, 16 runs (100 atoms): 2,061 to 9,216 s each on 16 vCPUs (AMD EPYC, Intel Xeon).", "r²SCAN+rVV10 relaxation, 4 runs (100 atoms): 189 to 287 s each on 8 vCPUs (AMD EPYC).", "r²SCAN+rVV10 elastic constants in the DFT code, with the ions' moves proposed by the learned potential PET-MAD-S 1.6, 4 runs (100 atoms): 233 to 407 s each on 16 vCPUs (Intel Xeon).", "r²SCAN optical spectrum and HSE06 levels in the DFT code, 4 runs (100 atoms): 127 to 459 s each on 16 vCPUs (AMD EPYC, Intel Xeon).", "r²SCAN response to a field in the DFT code, 4 runs (100 atoms): 600 to 1,947 s each on 16 vCPUs (AMD EPYC, Intel Xeon).", "r²SCAN+rVV10 force constants in the DFT code, along moves proposed by the learned potential PET-MAD-S 1.6, 4 runs (100 atoms): 145 to 215 s each on 16 vCPUs (AMD EPYC, Intel Xeon)."]}